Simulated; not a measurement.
{"formula": "Zn5SeS4", "space_group": "I-4m2", "property": "orbital make-up of the electronic states", "method": {"name": "r²SCAN, with Löwdin's projections of the states", "program": "our DFT code", "known_error": "In our tests on 61 crystals, our DFT code and VASP agreed within 0.05 eV on a centre and 1 point on a share nine times in ten, but another choice of orbitals often changes a share by 10 to 60% of itself, and typically moves a centre by 0.1 eV, or by 0.3 for an early metal's d and 0.7 for a metal's p."}, "notes": ["Our DFT code projects the states on free atoms' orbitals, made orthogonal by Löwdin's method, and our own script averages over energy, so counts and shares are approximate.", "A shell's centre is the mean energy of the middle 80% of its filled states, over all its element's atoms, and its marks are the means around their 10% and 90% points. Its count includes its share of the bonds, so a formally empty shell has one too.", "In our tests against measurement (in arXiv:1505.05245 and arXiv:2007.11150), r²SCAN put the d states of Zn and Cd 1.6 to 3.2 eV too high.", "Energies are from the valence-band top, and states are counted down to −17 eV. A shell may have gaps between its marks, so its centre is a mean and needn't be a level. Weight in a distant band can pull a mark far out, and the centre too.", "The shares of the highest filled and the lowest empty state are means over any states that are degenerate with them. Those within 0.3 eV can differ, since a flatter band nearby can outweigh that state.", "These states are calculated without spin–orbit coupling, which would split Se 4p.", "The remaining notes are on the crystal's structure and ground state.", "The gap in r²SCAN is typically 20 to 30% too narrow, by our tests."], "caution": "Some of these results are doubtful; see the notes after them.", "structure": {"cell": {"a": 3.851, "c": 27.201}, "sites": [["Zn", "2a", 0, 0, 0], ["Zn", "4e", 0, 0, 0.1957], ["Zn", "4e", 0, 0, 0.4022], ["Se", "2c", 0, 0.5, 0.25], ["S", "4f", 0, 0.5, 0.0489], ["S", "4f", 0, 0.5, 0.6468]], "relaxed_in": "r²SCAN", "starting_structure": "a calculated one from the Materials Project"}, "values": {"filled_shells": {"Zn 3d": {"electrons_per_atom": 10.0, "centre_eV": -6.27, "lower_mark_eV": -6.6, "upper_mark_eV": -5.4}, "Se 4p": {"electrons_per_atom": 5.2, "centre_eV": -2.27, "lower_mark_eV": -5.5, "upper_mark_eV": -0.5}, "S 3p": {"electrons_per_atom": 5.2, "centre_eV": -2.77, "lower_mark_eV": -5.9, "upper_mark_eV": -1.0}}, "shares_within_0.3_eV_of_the_valence_band_top_percent": {"S 3p": 45, "Se 4p": 44, "Zn 3d": 8, "the rest": 3}, "shares_within_0.3_eV_of_the_conduction_band_bottom_percent": {"S 3p": 4, "Se 4p": 1, "the rest": 94}, "shares_of_the_highest_filled_state_percent": {"S 3p": 48, "Se 4p": 42, "Zn 3d": 9, "the rest": 2}, "shares_of_the_lowest_empty_state_percent": {"the rest": 100}}, "ground_state": {"method": "r²SCAN", "program": "our DFT code", "energy_above_hull_meV_per_atom": 6, "magnetic_order": "none"}, "notes_on_the_results": {"notes": ["The rest of the states lies in shells that aren't named, such as most elements' outer s, or in no orbital, as between the atoms. At the conduction-band bottom it is so large that the named shells are a poor description. Most metals' empty p shells aren't projected on, so their neighbours' counts and shares take in part of that weight."]}, "run_times": {"this_property": ["Our DFT code, r²SCAN single point with density of states (10 atoms, 7×7×7 k-mesh, 15×15×15 k-mesh for the density of states): 29 s on 16 vCPUs (AMD EPYC)."]}}